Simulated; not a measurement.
{"reaction": "HfCl2(OiPr)2 → HfCl(OiPr)2 + Cl", "what": "Loss of Cl from dichlorodiisopropoxohafnium as a radical, in the gas", "ligands": {"OiPr": "isopropoxo"}, "about": "Each species is calculated as one uncharged molecule in vacuum, in its lowest form found, whatever its form in a real solid, liquid or vapour. Molecules are chosen to fill series, and some have never been made.", "series": ["Loss of Cl from MCl2(OiPr)2 as a radical, in the gas", "Loss of Cl from HfCl2Z2 as a radical, in the gas", "Loss of Cl from HfClₙ(OiPr)₄₋ₙ as a radical, in the gas"], "method": {"program": "The DFT code, in Gaussian basis sets, with all electrons and scalar relativity (X2C).", "structures": "Shapes, conformers and spins were searched with the learned potential OrbMol-v2. The lowest few of each spin were then relaxed in PBE0-D3(BJ), which also gave the harmonic vibrations. That used x2c-TZVPPall on C and H, and the energies' basis on other atoms.", "energies": "Single points on those structures, each with a search for lower electronic states, in x2c-TZVPPall (quadruple zeta from K on) with added diffuse functions, and with no counterpoise correction. Open shells are unrestricted, and so is a singlet where that lowers it. Each species has the spin that is lowest in ωB97M-V, which is the main method. ωB97M(2) is a double hybrid. Its second-order term can fail badly for a partly filled d shell, above all in the first row.", "CCSD(T)": "On restricted Hartree–Fock orbitals, in x2c-TZVPPall, plus MP2's change on going to x2c-QZVPPall with added diffuse functions. Hf to Hg instead have cc-pwCVTZ-PP and cc-pwCVQZ-PP, with core potentials. The valence is correlated, with any shells just under it, and the rest is frozen. It isn't extrapolated to a complete basis.", "thermal_terms": "An ideal gas at 1 bar, of rigid rotors with PBE0-D3(BJ)'s unscaled harmonic vibrations. The entropy of modes under about 100 cm⁻¹ is damped by Grimme's formula. Only one conformer counts, so entropies and free energies of floppy molecules are rough. All the methods share these terms, and the spin–orbit shift.", "charges_and_bond_orders": "Intrinsic charges and spin populations come from the DFT code's own form of intrinsic atomic orbitals, and bond orders are Wiberg–Mayer indices in similar orbitals.", "spin_orbit_coupling": "Its shift is that of self-consistent two-component PBE0, in a triple-zeta basis with spin–orbit core potentials on heavy atoms. A light degenerate radical has its first-order lowering instead, and a free F, Cl or Br atom has its hydride's shift plus that lowering (an atom's from the DFT code's built-in PBE atom)."}, "check_against_measurements": "This reaction counts as unchecked, as the check had too few cases like it. On 30 measured transition metals' bond enthalpies (nearly all to F, Cl or methyl, and none of them to Zr or Hf), ωB97M-V is off by a mean of 18 kJ/mol (4.8%), and passes the marks that were set beforehand.", "check_of_the_search": "Of 139 random reactions that were searched again, with 2.5 times the effort and other random starts, 0 of 263 species and 2 of 32 saddles came out over 4 kJ/mol lower. The largest fall in a barrier was 41 kJ/mol (13%). The reaction enthalpies moved by a mean of 0.1 kJ/mol (0.04%). That leaves out 1 whose repeat hadn't ended.", "products_less_reactants": {"enthalpy_at_298_K_kJ_per_mol": {"ωB97M-V": 520.8, "PBE0-D3(BJ)": 512.7, "r²SCAN-D4": 515.5, "ωB97M(2)": 516.3, "CCSD(T)": 516.1}, "agreement": "The 5 values agree on its sign. They span 8 kJ/mol, or 2% of ωB97M-V's.", "its_parts_kJ_per_mol": {"ωB97M-V electronic energy": 527.0, "spin–orbit shift": -3.7, "PBE0-D3(BJ) zero-point energy": -4.3, "heating to 298 K": 1.8}, "PBE0-D3(BJ)_entropy_at_298_K_J_per_mol_K": 137, "ωB97M-V_Gibbs_energy_at_1_bar_kJ_per_mol": {"298 K": 480, "500 K": 451, "700 K": 423}, "D3(BJ)_dispersion's_part_of_PBE0's_value_kJ_per_mol": 9.2}, "the_broken_bond_in_PBE0-D3(BJ)": {"ligand": "Cl", "distances_Å": {"Hf–Cl": 2.352}, "bond_order": 0.93, "relaxed_force_constant_N_per_m": 224, "ligand's_intrinsic_charge_e": -0.41, "ligand's_Bader_charge_e": -0.68, "electronic_energy_to_part_the_unrelaxed_fragments_kJ_per_mol": 540, "their_relaxation_afterwards_kJ_per_mol": {"the rest": -22, "the ligand": 0}}, "ceilings_on_the_rate": {"method": "A rough ceiling, as no path was searched: the equilibrium constant, times the rate at which the two products would rejoin if every collision of hard spheres 5 Å across did so, and at most kT/h. A barrier to rejoining, a change of spin or the need to line up makes the real rate lower, perhaps by powers of ten. It's the forward rate alone, in the high-pressure limit, so a small molecule at a reactor's pressure can be far slower, and a surface far faster. The rates aren't checked against measurements, and an error of 10 kJ/mol changes one 8-fold at 300 °C. The methods share their entropies, whose error can be tenfold too, and isn't in the spread.", "200 °C": {"log10_of_the_rate_per_s": {"ωB97M-V": -40.4, "PBE0-D3(BJ)": -39.5, "r²SCAN-D4": -39.8, "ωB97M(2)": -39.9, "CCSD(T)": -39.9}, "spread_across_methods_in_powers_of_ten": 0.9, "in_ωB97M-V": {"set_by": "the products' parting", "ΔH_kJ_per_mol": 521, "log10_of_the_prefactor_of_exp(−ΔH/RT)_per_s": 17.1}}, "300 °C": {"log10_of_the_rate_per_s": {"ωB97M-V": -30.4, "PBE0-D3(BJ)": -29.7, "r²SCAN-D4": -29.9, "ωB97M(2)": -30.0, "CCSD(T)": -30.0}, "spread_across_methods_in_powers_of_ten": 0.7, "in_ωB97M-V": {"set_by": "the products' parting", "ΔH_kJ_per_mol": 521, "log10_of_the_prefactor_of_exp(−ΔH/RT)_per_s": 17.0}}, "400 °C": {"log10_of_the_rate_per_s": {"ωB97M-V": -23.4, "PBE0-D3(BJ)": -22.7, "r²SCAN-D4": -23.0, "ωB97M(2)": -23.0, "CCSD(T)": -23.0}, "spread_across_methods_in_powers_of_ten": 0.6, "in_ωB97M-V": {"set_by": "the products' parting", "ΔH_kJ_per_mol": 520, "log10_of_the_prefactor_of_exp(−ΔH/RT)_per_s": 17.0}}}, "species": [{"species": "HfCl2(OiPr)2", "name": "dichlorodiisopropoxohafnium", "formula": "C6H14Cl2HfO2", "spin": "singlet", "starts_relaxed": {"by the learned potential": 32, "by DFT, until clearly higher": 3}, "in_PBE0-D3(BJ)": {"bonds_to_the_centre": [{"ligand": "Cl", "count": 2, "distances_Å": {"Hf–Cl": 2.352}, "bond_order": 0.93, "relaxed_force_constant_N_per_m": 224, "ligand's_intrinsic_charge_e": -0.41}, {"ligand": "OiPr", "count": 2, "distances_Å": {"Hf–O": 1.879}, "bond_order": 1.1, "relaxed_force_constant_N_per_m": 447, "ligand's_intrinsic_charge_e": -0.29}], "angles_degrees": {"Cl–Hf–Cl": [112], "Cl–Hf–O": [109], "O–Hf–O": [110]}, "centre's_charge_e": {"intrinsic": 1.4, "Bader": 2.56}, "dipole_moment_D": 4.49, "highest_filled_level_eV": -8.35, "orbital_gap_eV": 7.84, "zero_point_energy_kJ_per_mol": 521.0, "entropy_at_298_K_J_per_mol_K": 567, "strongest_harmonic_infrared_bands_[cm⁻¹,km/mol]": [[1056, 144], [1178, 287], [1198, 211], [1228, 407], [3131, 105]], "atoms_Å": "Hf 0.000 0.000 0.000; Cl -1.437 0.856 1.654; Cl -0.766 -2.055 -0.848; C 1.224 3.293 -1.874; C 0.427 2.137 -2.442; C 1.164 1.407 -3.545; O 0.108 1.233 -1.414; H 2.174 2.934 -1.471; H 1.436 4.030 -2.650; H 0.671 3.784 -1.073; H -0.522 2.517 -2.837; H 0.572 0.568 -3.913; H 2.117 1.023 -3.173; H 1.367 2.079 -4.381; C 3.811 0.862 0.676; C 3.052 -0.367 1.132; C 3.632 -1.650 0.574; O 1.703 -0.260 0.750; H 3.806 0.925 -0.415; H 3.357 1.767 1.080; H 4.848 0.817 1.012; H 3.069 -0.412 2.227; H 3.047 -2.510 0.900; H 4.661 -1.782 0.912; H 3.627 -1.624 -0.518"}}, {"species": "HfCl(OiPr)2", "name": "chlorodiisopropoxohafnium", "formula": "C6H14ClHfO2", "spin": "doublet", "⟨S²⟩_in_ωB97M-V": 0.751, "starts_relaxed": {"by the learned potential": 36, "by DFT, until clearly higher": 3}, "in_PBE0-D3(BJ)": {"bonds_to_the_centre": [{"ligand": "Cl", "count": 1, "distances_Å": {"Hf–Cl": 2.363}, "bond_order": 0.9, "relaxed_force_constant_N_per_m": 210, "ligand's_intrinsic_charge_e": -0.44}, {"ligand": "OiPr", "count": 2, "distances_Å": {"Hf–O": 1.888}, "bond_order": 1.09, "relaxed_force_constant_N_per_m": 431, "ligand's_intrinsic_charge_e": -0.32}], "angles_degrees": {"Cl–Hf–O": [121, 122], "O–Hf–O": [117]}, "centre's_charge_e": {"intrinsic": 1.08, "Bader": 2.02}, "centre's_intrinsic_spin_population": 1.04, "dipole_moment_D": 3.91, "highest_filled_level_eV": -4.89, "orbital_gap_eV": 3.31, "zero_point_energy_kJ_per_mol": 516.7, "entropy_at_298_K_J_per_mol_K": 539, "strongest_harmonic_infrared_bands_[cm⁻¹,km/mol]": [[1054, 158], [1180, 223], [1199, 310], [1229, 301], [3136, 107]], "atoms_Å": "Hf 0.000 0.000 0.000; Cl 1.030 0.645 2.027; C -3.145 0.414 -2.350; C -2.744 1.330 -1.212; C -3.822 1.445 -0.153; O -1.556 0.867 -0.625; H -2.344 0.342 -3.087; H -3.356 -0.588 -1.969; H -4.041 0.787 -2.850; H -2.536 2.329 -1.616; H -3.496 2.098 0.657; H -4.739 1.854 -0.581; H -4.044 0.460 0.265; C 0.170 -2.282 -3.215; C 0.961 -2.469 -1.936; C 0.681 -3.803 -1.274; O 0.666 -1.431 -1.038; H 0.420 -3.058 -3.941; H -0.901 -2.337 -3.007; H 0.386 -1.310 -3.661; H 2.031 -2.405 -2.166; H -0.381 -3.889 -1.033; H 1.253 -3.901 -0.351; H 0.952 -4.625 -1.939"}}, {"species": "Cl", "name": "chlorine atom", "formula": "Cl", "smiles": "[Cl]", "spin": "doublet", "⟨S²⟩_in_ωB97M-V": 0.752}], "run_times": ["search over shapes, conformers and spins, with the learned potential OrbMol-v2, 2 runs (24 to 25 atoms): 148 to 156 s each on 4 vCPUs (AMD EPYC).", "PBE0-D3(BJ) relaxations and vibrations, in the DFT code, 2 runs (24 to 25 atoms): 495 to 1,021 s each on 16 vCPUs (AMD EPYC).", "single points in four functionals, with PBE0's charges and bond orders, in the DFT code, 2 runs (24 to 25 atoms): 154 to 302 s each on 16 vCPUs (AMD EPYC).", "PBE0-D3(BJ) relaxations and vibrations, in the DFT code (1 atoms): 5 s on 4 vCPUs (Intel Xeon).", "single points in four functionals, with PBE0's charges and bond orders, in the DFT code (1 atoms): 7 s on 4 vCPUs (Intel Xeon).", "PBE0 single points without and with spin–orbit coupling, in the DFT code, 2 runs (24 to 25 atoms): 41 to 190 s each on 8 vCPUs (AMD EPYC).", "CCSD(T) in a triple-zeta basis, and MP2 in a quadruple-zeta one, in the DFT code, 2 runs (24 to 25 atoms): 59 to 106 s each on one H100.", "PBE0 single points without and with spin–orbit coupling, in the DFT code (2 atoms): 3 s on 4 vCPUs (AMD EPYC).", "CCSD(T) in a triple-zeta basis, and MP2 in a quadruple-zeta one, in the DFT code (1 atoms): 4 s on 4 vCPUs (AMD EPYC).", "PBE0-D3(BJ) single points of the two unrelaxed fragments, in the DFT code (24 atoms): 42 s on 8 vCPUs (AMD EPYC)."]}